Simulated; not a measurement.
{"formula": "Rb3Ac2BiS6", "space_group": "C2/m", "property": "point defect", "of": {"defect": "Zr on Ac's site"}, "method": {"name": "r²SCAN+rVV10 supercell at one k-point, searched from several starting structures in PBEsol, corrected for its size, and set against HSE06's band edges", "program": "VASP 6.6.1, with our DFT code for the band edges and the permittivity, and pydefect 0.10.1 for the correction", "known_error": "Twenty donors' levels were 0.15 eV from measured ones on average, but the seven deeper than 0.1 eV were 0.4 off and the worst 1.4; formation energies were 0.5 eV off for Schottky and Frenkel pairs, nearly all in halides, and a like calculation of neutral oxygen vacancies was 0.8 eV off."}, "notes": ["Charges from +1 to −3 were calculated, in a supercell of 48 atoms whose images lie 11.8 Å apart. There, at one mean-value k-point, away from Γ, VASP relaxed 23 defect structures with PBEsol, and then, with r²SCAN+rVV10, the best at each charge that the defect held. A relaxation stops, often at its first step in the second functional, once it is predicted to gain under 4 meV more in the first or 8 meV in the second, and that gain is counted. One that runs out of steps may have up to 50 meV left. The size correction (after Kumagai and Oba) uses a static permittivity of 9 to 22 by axis.", "Only the nearest neighbours are listed, so longer bonds may be left out. In such a compound of Bi, HSE06's gap may be too wide as well as too narrow, and the levels' depths err with it. The edges' error also passes into the formation energies of charged states, and of those with a shallow or localised carrier.", "The remaining notes are on the crystal's structure and ground state.", "Without spin–orbit coupling, the gap in r²SCAN+rVV10 of a compound of Pb, Bi or Po can be far wider than the real one, as it is in PbTe and Bi₂Te₃.", "With spin–orbit coupling a gap in r²SCAN+rVV10 is usually too narrow, so it needn't be nearer the real one than the gap without."], "caution": "Some of these results are doubtful; see the notes after them.", "structure": {"cell": {"a": 7.508, "b": 13.004, "c": 8.04, "beta": 108.14}, "sites": [["Rb", "2a", 0, 0, 0], ["Rb", "4g", 0, 0.3337, 0], ["Bi", "2d", 0, 0.5, 0.5], ["Ac", "4h", 0, 0.1667, 0.5], ["S", "4i", 0.2467, 0, 0.7055], ["S", "8j", 0.2295, 0.3391, 0.7059]], "relaxed_in": "r²SCAN+rVV10", "starting_structure": "a calculated one from the Alexandria database"}, "values": {"host_band_gap_eV": 3.76, "stable_charges": [1, 0, -2, -3], "further_charges_may_be_stable": true, "transition_levels": [{"charges": "+1/0", "above_valence_band_eV": 2.95, "below_conduction_band_eV": 0.81}, {"charges": "0/-2", "above_valence_band_eV": 2.99, "below_conduction_band_eV": 0.77}, {"charges": "-2/-3", "above_valence_band_eV": 3.2, "below_conduction_band_eV": 0.56}], "formation_energy_with_fermi_level_at_valence_band_top_eV": {"+1": -1.52, "0": 1.43, "-1": 4.43, "-2": 7.42, "-3": 10.62}, "formation_energy_with_fermi_level_in_mid_gap_eV": 0.36, "growth_for_these_energies": {"favours_the_defect": "most", "chemical_potentials_from_elements_at_0_K_eV": {"Zr": -3.9, "Ac": -5.0}, "in_equilibrium_with": ["elemental Bi", "solid RbAcS₂ (structure by analogy)", "solid RbBiS₂ from the Materials Project", "solid Ac₂ZrS₅ (structure by analogy)", "solid Rb₂ZrS₃ from Alexandria"]}, "unpaired_electrons": {"+1": 0, "0": 1, "-2": 1, "-3": 0}, "capture_of_a_carrier": {"charge_before": 0, "captures": "hole", "zero_phonon_line_eV": 2.95, "relaxation_energy_eV": 0.52, "mean_phonon_energy_meV": 29, "huang_rhys_factor": 18.1, "classical_barrier_to_nonradiative_capture_eV": 2.82, "emission_peak_if_radiative_eV": 2.43, "emission_width_at_300_K_eV": 0.41}}, "ground_state": {"method": "r²SCAN+rVV10", "program": "our DFT code", "energy_above_hull_meV_per_atom": 3, "magnetic_order": "none"}, "notes_on_the_results": {"notes": ["Aligned by the mean electrostatic potential, HSE06's valence-band top lies 0.28 eV below r²SCAN+rVV10's, and its conduction-band bottom 0.22 eV above r²SCAN+rVV10's, whose gap is 3.26 eV with the supercell's settings. These values leave out spin–orbit coupling, which narrows the ground state's gap by 0.53 eV. Unless it is said below, a deep level stays put while those edges move, so its depth changes by that edge's shift.", "The level (0/−2) takes more than one electron at once, but there the charge −1 lies 0.00 eV higher, so near that a negative U isn't shown.", "At a charge of +1, it has 6 S at 2.65 Å, where Ac had 6 S at 2.99 Å. At a charge of 0, with one unpaired electron and 81% of the atoms' spin on one Zr, it has 6 S at 2.67 to 2.77 Å, where Ac had 6 S at 2.99 Å. At a charge of −2, with one unpaired electron and 58% of the atoms' spin on one Bi, it has 6 S at 2.45 to 2.78 Å, where Ac had 6 S at 2.99 Å, and one Bi atom has moved 1.1 Å off its site. At a charge of −3, it has 6 S at 2.45 to 2.79 Å, where Ac had 6 S at 2.99 Å, and one Bi atom has moved 1.2 Å away from the defect's site.", "At a charge of −1 it or the atoms near it can rearrange, but the best such structure that was found misses being stable by 0.00 eV where it comes nearest: it has 6 S at 2.42 to 2.76 Å, where Ac had 6 S at 2.99 Å, and 2 S atoms have moved 0.7 to 0.9 Å off their sites.", "These energies put the crystal 3 meV per atom above its competing phases of other formulas, which is within the functional's error, so it is taken as level with them, which narrows the chemical potentials' range or fixes them.", "At a charge of 0 the defect can capture a hole from the valence-band top, which frees 2.95 eV. The atoms then move, by 2.2 amu^½ Å in mass-weighted distance, and give 0.52 eV to phonons, so the emission peaks at 2.43 eV. Of that relaxation, 0.26 eV is the correction for the cell's size, mostly for the ions' polarisation beyond it. The motion and its forces are only those within the cell. By the forces that set off that motion, the phonons' mean energy is 29 meV, and so the Huang–Rhys factor is 18. That makes the band 0.29 eV wide at half its height in the cold, and 0.41 eV at 300 K. The two states' parabolas cross 2.8 eV up, which is the classical barrier to capture without light. Any error in HSE06's gap passes into these energies. Stiff modes rule the phonons' mean energy, so the Huang–Rhys factor is a lower bound. The hole is taken from its band's edge, though by this method it first traps itself in this crystal, by 0.32 eV, which would lower the zero-phonon line by as much. In our tests in GaN, this method's emission peaks were 0.15 to 0.9 eV too low.", "At a charge of −3 at least one starting structure didn't settle, or rearranged the whole cell, and is left out. Where Zr has a partly filled d or f shell, its levels are less sure, since r²SCAN misplaces such a shell.", "With the Fermi level less than 1.52 eV above the valence-band top, or less than 0.22 eV below the conduction-band bottom, its energy is below zero, so it would form until it had pushed the Fermi level back."]}, "run_times": {"this_property": ["Our DFT code, r²SCAN single point, 2 runs (12 atoms): 9 s (3×3×3 k-mesh) and 23 s (5×5×5 k-mesh) on 4 vCPUs (AMD EPYC).", "Our DFT code, r²SCAN single point with band energies, 3 runs (12 atoms, 3×3×3 k-mesh): from 13 s (bands at 75 k-points) to 14 s (bands at 78 k-points) on 16 vCPUs (AMD EPYC), summing to 40 s.", "Our DFT code, r²SCAN single point with band energies (12 atoms, 63 k-points, bands at 4 k-points): 28 s on 4 vCPUs (AMD EPYC).", "Our DFT code, HSE06 single point with band energies (12 atoms, 18 k-points, bands at 6 k-points): 3.9 min on 16 vCPUs (AMD EPYC).", "Our DFT code, r²SCAN DFPT Γ-point phonons, permittivity and Born charges with their ground state (12 atoms, 3×3×3 k-mesh, 4×4×4 k-mesh for the field's response in a reduced basis, 384-point k-mesh for the sum of the electric susceptibility): 3.8 min on 16 vCPUs (AMD EPYC).", "pydefect, finite-size charge corrections, 28 runs: 2 to 3 s each on 4 vCPUs, summing to 57 s.", "Its runs, timed or not, include those on the perfect crystal, and any on an element, but not those behind its hull of competing phases."]}}